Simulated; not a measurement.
{"formula": "NiSb2Se4", "space_group": "C2/m", "property": "band gap", "method": {"name": "HSE06, without phonons or spin–orbit coupling, but for the values that name the coupling", "program": "dft", "known_error": "In our tests on 44 magnetic insulators of 3d metals, HSE06 missed the measured gap, mostly an edge of absorption, by 0.7 eV on average, and was usually too wide."}, "notes": ["Whether the gap is direct is judged in the zone of the magnetic cell, which is twice as large as the crystal's primitive cell and folds its bands.", "HSE06 can open a false gap in a magnetic chalcogenide, pnictide or intermetallic compound of V, Cr, Fe, Co or Ni that is really a metal, or make a real gap far too wide: in one of our tests three times the measured one.", "That is with the moments along c, and is only an estimate, since a magnet's band edges may be other states in the two methods.", "The remaining notes are on the crystal's structure and ground state.", "r²SCAN+rVV10 can choose the wrong magnetic order, or give one to a crystal that really has none."], "values": {"band_gap_eV": 1.26, "gap_type": "indirect", "least_direct_gap_eV": 1.31, "band_gap_with_spin_orbit_eV": 1.24}, "structure": {"cell": {"a": 12.533, "b": 3.896, "c": 15.464, "beta": 113.26}, "sites": [["Ni", "2a", 0, 0, 0], ["Ni", "2d", 0, 0.5, 0.5], ["Sb", "4i", 0.1486, 0, 0.3737], ["Sb", "4i", 0.2229, 0, 0.8664], ["Se", "4i", 0.1456, 0, 0.5433], ["Se", "4i", 0.1447, 0, 0.1638], ["Se", "4i", 0.3869, 0, 0.0368], ["Se", "4i", 0.486, 0, 0.3302]], "relaxed_in": "r²SCAN+rVV10", "starting_structure": "a guess, made by putting other elements into another crystal's structure, and relaxing or resizing it with learned potentials"}, "ground_state": {"method": "r²SCAN+rVV10", "program": "dft", "energy_above_hull_meV_per_atom": 18, "band_gap_eV": 0.6, "band_gap_with_spin_orbit_eV": 0.59, "magnetic_order": "antiferromagnetic"}, "notes_on_the_results": {"notes": ["The gap with spin–orbit coupling is HSE06's, less the 0.02 eV that the coupling takes from the gap in r²SCAN+rVV10 on this structure."]}, "run_times": {"this_property": ["HSE06 single point with band energies (28 atoms, 15 k-points, bands at 13 k-points, spin-polarised): 2.3 min on 32 vCPUs (AMD EPYC)."]}}